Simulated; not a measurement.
{"material": "R-3m MoB₂(10-14) on Cmcm Y₃Ge₄(001)", "family": "joints between two conductors", "design": {"substrate": "Y3Ge4", "film": "MoB2", "fit": 1}, "method": "One abrupt interface between two stoichiometric slabs in vacuum, at 0 K, with the film strained to the substrate. Indices are on the axes of each space group's standard setting. Each crystal was relaxed beforehand in r²SCAN+rVV10 in VASP. The learned potential PET-MAD ranked its faces and endings, and with D3 chose the arrangement, and but for magnetic metals and some other magnets set the film's thinning and inner displacements and each slab's far face, which DFT holds as they are. r²SCAN+rVV10 in our DFT code (PAW, 480 eV, dipole correction) relaxed up to 6 Å on each side of the interface, and the same atoms of each slab alone, for up to three pairs of endings. The values are those of the pair with the highest work of separation less the cost of its two cuts, which is the potential's less what the bare slabs gain in DFT.", "check_against_measurements": {"summary": "The works were compared with published values for 30 pairs. The 6 pairs of solid elements, whose values rest on estimated surface energies, were 0.27 J/m² off (root mean square), but the 24 of a metal on a carbide, nitride or boride, mostly measured as liquid drops and then raised by 28% (the median by which the solid metals' calculated surface energies exceed their liquids' measured surface tensions), were 1.3 J/m² too high on average, and their differences hardly beat predicting none (1.15 against 1.26 J/m²). The work functions of 41 faces, nearly all of elements, were 0.31 eV off, and 0.11 eV too low on average. Works between other compounds, and the distance, are unchecked. About a fifth of the library was added after this comparison: most of its magnets, ordered alloys and semimetals, every crystal of over 24 atoms, and those with Pr, Nd or a noble gas.", "properties": {"work of separation": {"bar": "missed, with an error in a change of 1.18 J/m², against a bar of 0.45 and 1.44 for predicting no change", "least_change_taken_as_resolved": "1.45 J/m²"}, "contact potential": {"bar": "missed, with an error in a change of 0.41 eV, against a bar of 0.30 and 0.82 for predicting no change", "least_change_taken_as_resolved": "0.45 eV"}}}, "warnings": ["Nothing tests how far the two crystals would react in time, or whether this interface could be grown. Other faces, endings or oxygen contents can give very different values."], "substrate": {"formula": "Y3Ge4", "space_group": "Cmcm", "lattice_lengths_A": [4.066, 10.633, 14.208], "face": "(001)", "cells_in_the_ending": 1, "outer_planes_before_relaxing": "YGe, Ge at 1.5 Å, YGe at 3.0 Å", "on_the_relaxed_bare_face": "each element's outermost atom lies at a depth of 0.0 Å for Ge and 0.5 Å for Y", "bare_work_function_eV": 4.08}, "film": {"formula": "MoB2", "space_group": "R-3m", "lattice_lengths_A": [3.009, 3.009, 20.905], "face": "(10-14)", "cells_in_the_ending": 1, "outer_planes_before_relaxing": "MoB₂, MoB₂ at 1.0 Å, MoB₂ at 2.4 Å", "on_the_relaxed_bare_face": "each element's outermost atom lies at a depth of 0.0 Å for B and 0.1 Å for Mo", "note": "The lattice lengths are the unstrained crystal's, and the bare levels the strained film's.", "bare_work_function_eV": 5.01}, "fit": "4 cells of MoB₂(10-14) on 4 of Y₃Ge₄(001), with [12-3-1] along [310], in 86.5 Å² and 176 atoms; the film is strained by −3.1% and −4.8% in the plane and +1.8% along its normal", "values": {"work_of_separation_J_per_m2": 2.57, "shortest_distance_across_A": 2.11, "contact_potential_eV": 0.94}, "standard_errors": {"work_of_separation_J_per_m2": 0.09, "contact_potential_eV": 0.54, "shortest_distance_across_A": 0.04}, "definitions": {"work_of_separation_J_per_m2": "The energy to part the interface into two relaxed slabs, with the film still strained.", "shortest_distance_across_A": "The shortest distance between an atom of the substrate and one of the film.", "contact_potential_eV": "The film's work function less the substrate's, on the bare faces that join.", "standard_errors": "Rough allowances for tied endings, a field in a slab, charge in r²SCAN's bands or a semimetal's gap on the k-mesh. They aren't statistical, and leave out the method's own error."}, "search": ["the learned potential PET-MAD, with D3's dispersion, relaxed 48 placings of 3 pairs of endings, and has a work of separation of 2.74 J/m² for this one", "Y₃Ge₄ ends, before relaxing and in one cell of its face, in YGe, Ge at 1.5 Å, YGe at 3.0 Å", "MoB₂ ends, before relaxing and in one cell of its face, in MoB₂, MoB₂ at 1.0 Å, MoB₂ at 2.4 Å"], "other_endings": ["in the same DFT with Y₃Ge₄ ending in YGe, YGe at 2.2 Å, which ranks 0.10 J/m² behind: contact potential +2.02 eV and work of separation 2.38 J/m², with a bare work function of 2.99 eV for Y₃Ge₄ and B–Ge nearest across (its joined cell's furthest atom, of Ge, moved 0.99 Å)", "in the same DFT with Y₃Ge₄ ending in Ge, YGe at 1.5 Å, which ranks 0.30 J/m² behind: contact potential +0.63 eV and work of separation 2.19 J/m², with a bare work function of 4.38 eV for Y₃Ge₄ and B–Ge nearest across (its joined cell's furthest atom, of Y, moved 1.00 Å)", "another pair of endings ties with the first, in this ranking or in the potential's alone, so its values could have come first"], "bonding": "shortest distance across 2.11 Å (B–Ge, the film's atom first); contacts within 1.17 times their covalent radii and 0.7 Å of both atoms' shortest: B–Ge 5.8 per nm² at 2.11–2.24 Å, B–Y 8.1 per nm² at 2.53–3.03 Å, Mo–Ge 6.9 per nm² at 2.56–2.89 Å, Mo–Y 6.9 per nm² at 2.91–3.34 Å", "structure": {"cell_A": [[6.1, 5.317, 0.0], [-4.066, 10.633, 0.0], [0.0, 0.0, 38.4]], "symbols": "Y Ge Ge Y Ge Y Ge Y Ge Ge Y Ge Y Ge Y Ge Ge Y Ge Y Ge Y Ge Ge Y Ge Y Ge Y Ge Ge Y Ge Y Ge Y Ge Ge Y Ge Y Ge Y Ge Ge Y Ge Y Ge Y Ge Ge Y Ge Y Ge B Mo B B Mo B B Mo B B Mo B B Mo B B Mo B B Mo B B Mo B B Mo B B Mo B B Mo B B Mo B B Mo B B Mo B B Mo B B Mo B B Mo B B Mo B B Mo B B Mo B B Mo B B Mo B B Mo B B Mo B B Mo B B Mo B B Mo B B Mo B B Mo B B Mo B B Mo B B Mo B B Mo B B Mo B B Mo B B Mo B B Mo B B Mo B B Mo B B Mo B", "substrate_atoms": 56, "positions_from_the_learned_potential_A": [[0.0, 10.03, 6.9], [2.03, 7.8, 6.83], [2.03, 9.3, 8.89], [0.0, 7.06, 9.06], [4.07, 10.59, 10.41], [2.03, 8.83, 11.82], [-0.0, 6.59, 11.99], [2.03, 5.8, 14.0], [0.0, 8.22, 14.0], [-0.01, 6.56, 15.9], [2.04, 8.84, 16.27], [-2.05, 5.47, 17.25], [-0.08, 7.1, 18.73], [2.19, 9.05, 19.75], [2.03, 15.35, 6.9], [-2.03, 7.8, 6.83], [-2.03, 9.3, 8.89], [2.03, 12.38, 9.06], [-0.0, 10.59, 10.41], [-2.03, 8.83, 11.82], [2.03, 11.91, 11.99], [-2.03, 5.8, 14.0], [2.03, 13.53, 14.0], [1.97, 11.85, 16.0], [-2.09, 8.81, 16.17], [-0.14, 10.43, 17.64], [1.96, 12.04, 18.95], [-2.26, 9.04, 19.11], [2.03, 4.71, 6.9], [0.0, 13.12, 6.83], [4.06, 3.99, 8.89], [-2.03, 12.38, 9.06], [2.03, 15.91, 10.41], [0.0, 14.15, 11.82], [-2.03, 11.91, 11.99], [0.0, 11.12, 14.0], [2.03, 2.9, 14.0], [-1.94, 11.89, 16.1], [-0.01, 14.17, 16.23], [0.04, 0.27, 17.22], [-2.1, 12.1, 19.37], [4.23, 3.7, 19.15], [4.07, 10.03, 6.9], [0.0, 2.48, 6.83], [-0.0, 3.99, 8.89], [4.07, 7.06, 9.06], [2.03, 5.27, 10.41], [0.0, 3.51, 11.82], [4.07, 6.59, 11.99], [0.0, 0.48, 14.0], [4.07, 8.22, 14.0], [4.09, 6.63, 15.98], [0.05, 3.52, 16.3], [2.05, 5.64, 17.2], [4.26, 6.95, 19.04], [-0.05, 4.05, 19.73], [4.7, 7.07, 31.38], [2.63, 6.24, 31.42], [0.56, 5.4, 31.57], [1.62, 4.34, 30.89], [2.11, 2.22, 30.5], [0.04, 1.39, 30.6], [5.5, 5.53, 29.27], [0.87, 5.99, 29.2], [1.32, 3.8, 29.13], [2.43, 2.83, 28.31], [0.32, 1.92, 28.23], [-3.3, 10.35, 28.16], [1.16, 6.54, 26.9], [1.6, 4.33, 26.82], [-0.5, 3.43, 26.76], [0.62, 2.47, 25.94], [-3.01, 10.88, 25.88], [2.52, 6.02, 25.81], [1.9, 4.86, 24.56], [-0.21, 3.98, 24.47], [0.23, 1.75, 24.38], [-2.73, 11.43, 23.55], [2.81, 6.56, 23.53], [3.26, 4.35, 23.45], [0.09, 4.55, 22.26], [0.52, 2.35, 22.13], [4.56, 6.81, 21.89], [5.68, 5.85, 21.1], [3.58, 4.95, 21.3], [1.49, 4.08, 21.22], [-2.92, 11.05, 31.38], [5.17, 4.91, 31.42], [3.1, 4.07, 31.57], [0.09, 13.65, 30.89], [0.59, 11.53, 30.5], [-1.49, 10.69, 30.6], [-2.13, 9.52, 29.27], [3.41, 4.66, 29.2], [-0.2, 13.1, 29.13], [0.91, 12.13, 28.31], [-1.21, 11.22, 28.23], [-0.76, 9.02, 28.16], [3.7, 5.21, 26.9], [0.08, 13.63, 26.82], [2.04, 2.1, 26.76], [-0.91, 11.78, 25.94], [-0.47, 9.55, 25.88], [5.06, 4.69, 25.79], [0.37, 14.18, 24.54], [2.34, 2.65, 24.46], [-1.3, 11.05, 24.39], [-0.17, 10.09, 23.56], [5.35, 5.23, 23.47], [1.73, 13.67, 23.42], [2.64, 3.19, 22.15], [-0.98, 11.64, 22.18], [-3.04, 10.82, 21.85], [-1.91, 9.88, 21.02], [2.03, 14.27, 21.15], [-0.1, 13.33, 21.05], [-0.38, 9.73, 31.38], [-2.45, 8.9, 31.42], [1.57, 13.37, 31.57], [2.63, 12.32, 30.89], [3.13, 10.2, 30.5], [1.05, 9.37, 30.6], [0.42, 8.19, 29.27], [1.89, 13.97, 29.2], [2.34, 11.77, 29.13], [3.45, 10.8, 28.31], [1.34, 9.89, 28.23], [1.78, 7.69, 28.16], [2.17, 14.51, 26.9], [2.62, 12.3, 26.82], [0.52, 11.4, 26.76], [1.63, 10.45, 25.94], [2.07, 8.23, 25.88], [-2.57, 8.68, 25.78], [2.91, 12.84, 24.53], [0.81, 11.97, 24.46], [1.25, 9.74, 24.39], [2.37, 8.78, 23.57], [-2.27, 9.22, 23.48], [-1.82, 7.01, 23.47], [1.07, 12.54, 22.15], [1.58, 10.32, 22.1], [-0.51, 9.47, 21.9], [0.57, 8.45, 21.08], [-1.54, 7.63, 21.26], [2.52, 12.11, 21.39], [2.16, 8.4, 31.38], [0.09, 7.57, 31.42], [-1.99, 6.73, 31.57], [-0.93, 5.67, 30.89], [-0.43, 3.55, 30.5], [3.59, 8.04, 30.6], [2.96, 6.86, 29.27], [-1.67, 7.32, 29.2], [-1.22, 5.12, 29.13], [-0.11, 4.15, 28.31], [3.88, 8.56, 28.23], [4.32, 6.36, 28.16], [-1.38, 7.87, 26.9], [-0.94, 5.65, 26.82], [3.06, 10.07, 26.76], [4.17, 9.12, 25.94], [4.61, 6.9, 25.87], [-0.03, 7.35, 25.8], [-0.65, 6.2, 24.56], [3.35, 10.63, 24.46], [3.79, 8.41, 24.38], [4.9, 7.45, 23.55], [0.26, 7.89, 23.51], [0.72, 5.7, 23.49], [3.68, 11.17, 22.17], [4.09, 8.98, 22.05], [1.98, 8.09, 22.02], [3.06, 7.11, 21.23], [1.04, 6.22, 21.29], [-1.03, 5.44, 21.15]], "relaxed_positions_A": [[0.0, 10.03, 6.9], [2.03, 7.8, 6.83], [2.03, 9.3, 8.89], [0.0, 7.06, 9.06], [4.07, 10.59, 10.41], [2.03, 8.83, 11.82], [0.0, 6.59, 11.99], [2.03, 5.8, 14.0], [0.0, 8.22, 14.0], [-0.0, 6.58, 15.9], [2.04, 8.84, 16.25], [-2.06, 5.47, 17.23], [-0.12, 7.11, 18.72], [2.18, 9.03, 19.74], [2.03, 15.35, 6.9], [-2.03, 7.8, 6.83], [-2.03, 9.3, 8.89], [2.03, 12.38, 9.06], [-0.0, 10.59, 10.41], [-2.03, 8.83, 11.82], [2.03, 11.91, 11.99], [-2.03, 5.8, 14.0], [2.03, 13.53, 14.0], [1.98, 11.88, 15.99], [-2.07, 8.83, 16.15], [-0.1, 10.51, 17.53], [1.95, 12.08, 18.92], [-2.3, 9.1, 19.07], [2.03, 4.71, 6.9], [0.0, 13.12, 6.83], [4.06, 3.99, 8.89], [-2.03, 12.38, 9.06], [2.03, 15.91, 10.41], [0.0, 14.15, 11.82], [-2.03, 11.91, 11.99], [0.0, 11.12, 14.0], [2.03, 2.9, 14.0], [-1.96, 11.93, 16.08], [0.01, 14.2, 16.22], [0.05, 0.21, 17.28], [-2.05, 12.14, 19.28], [4.23, 3.73, 19.12], [4.07, 10.03, 6.9], [0.0, 2.48, 6.83], [-0.0, 3.99, 8.89], [4.07, 7.06, 9.06], [2.03, 5.27, 10.41], [0.0, 3.51, 11.82], [4.07, 6.59, 11.99], [0.0, 0.48, 14.0], [4.07, 8.22, 14.0], [4.09, 6.65, 15.99], [0.05, 3.55, 16.29], [2.04, 5.62, 17.28], [4.24, 6.95, 19.0], [-0.09, 4.06, 19.72], [4.71, 7.1, 31.4], [2.64, 6.28, 31.44], [0.57, 5.43, 31.58], [1.63, 4.38, 30.91], [2.12, 2.26, 30.52], [0.05, 1.42, 30.61], [5.51, 5.56, 29.29], [0.88, 6.03, 29.22], [1.33, 3.83, 29.15], [2.44, 2.86, 28.33], [0.33, 1.95, 28.25], [-3.29, 10.38, 28.18], [1.17, 6.57, 26.92], [1.61, 4.36, 26.84], [-0.49, 3.46, 26.78], [0.62, 2.5, 25.96], [-3.0, 10.91, 25.87], [2.52, 6.04, 25.81], [1.92, 4.91, 24.56], [-0.19, 4.02, 24.47], [0.25, 1.79, 24.39], [-2.72, 11.45, 23.55], [2.82, 6.6, 23.54], [3.27, 4.38, 23.45], [0.1, 4.59, 22.26], [0.52, 2.38, 22.14], [4.56, 6.84, 21.89], [5.67, 5.87, 21.14], [3.57, 4.96, 21.27], [1.49, 4.11, 21.25], [-2.91, 11.09, 31.4], [5.18, 4.95, 31.44], [3.11, 4.1, 31.58], [0.1, 13.68, 30.91], [0.6, 11.56, 30.52], [-1.48, 10.73, 30.61], [-2.11, 9.55, 29.29], [3.42, 4.7, 29.22], [-0.19, 13.13, 29.15], [0.92, 12.16, 28.33], [-1.2, 11.26, 28.25], [-0.75, 9.05, 28.18], [3.71, 5.24, 26.92], [0.09, 13.66, 26.84], [2.05, 2.13, 26.78], [-0.9, 11.8, 25.96], [-0.47, 9.58, 25.87], [5.06, 4.71, 25.8], [0.39, 14.22, 24.55], [2.35, 2.68, 24.47], [-1.28, 11.1, 24.39], [-0.17, 10.12, 23.55], [5.36, 5.27, 23.48], [1.74, 13.69, 23.44], [2.65, 3.22, 22.16], [-0.97, 11.66, 22.17], [-3.03, 10.86, 21.85], [-1.9, 9.94, 20.97], [2.04, 14.3, 21.16], [-0.08, 13.36, 21.07], [-0.37, 9.76, 31.4], [-2.44, 8.93, 31.44], [1.58, 13.41, 31.58], [2.64, 12.35, 30.91], [3.14, 10.23, 30.52], [1.06, 9.4, 30.61], [0.43, 8.22, 29.29], [1.9, 14.0, 29.22], [2.35, 11.8, 29.15], [3.46, 10.83, 28.33], [1.35, 9.93, 28.25], [1.79, 7.72, 28.18], [2.18, 14.55, 26.92], [2.63, 12.33, 26.84], [0.53, 11.43, 26.78], [1.64, 10.48, 25.96], [2.08, 8.25, 25.88], [-2.56, 8.7, 25.79], [2.92, 12.89, 24.53], [0.82, 12.0, 24.47], [1.26, 9.78, 24.4], [2.37, 8.82, 23.58], [-2.27, 9.26, 23.5], [-1.82, 7.04, 23.48], [1.08, 12.57, 22.14], [1.58, 10.33, 22.12], [-0.51, 9.53, 21.87], [0.56, 8.48, 21.11], [-1.55, 7.67, 21.26], [2.54, 12.14, 21.39], [2.17, 8.43, 31.4], [0.1, 7.6, 31.44], [-1.98, 6.76, 31.58], [-0.91, 5.71, 30.91], [-0.42, 3.59, 30.52], [3.6, 8.07, 30.61], [2.97, 6.89, 29.29], [-1.66, 7.35, 29.22], [-1.21, 5.16, 29.15], [-0.1, 4.19, 28.33], [3.89, 8.6, 28.25], [4.33, 6.39, 28.18], [-1.37, 7.9, 26.92], [-0.93, 5.69, 26.84], [3.07, 10.11, 26.78], [4.18, 9.15, 25.96], [4.62, 6.92, 25.86], [-0.02, 7.37, 25.81], [-0.63, 6.24, 24.57], [3.37, 10.66, 24.47], [3.81, 8.45, 24.39], [4.91, 7.49, 23.55], [0.27, 7.93, 23.51], [0.72, 5.73, 23.49], [3.7, 11.21, 22.18], [4.1, 9.0, 22.06], [1.98, 8.11, 22.03], [3.06, 7.13, 21.23], [1.04, 6.24, 21.24], [-1.04, 5.48, 21.17]], "largest_force_eV_per_A": 0.073}, "run_times": ["structure search with the learned potential PET-MAD and D3 (176 atoms): 385 s on 16 vCPUs (AMD EPYC).", "r²SCAN+rVV10 relaxation of a slab in our DFT code, 7 runs (56 to 176 atoms): 48 to 457 s each on 16 vCPUs (AMD EPYC).", "r²SCAN+rVV10 single point of a slab in our DFT code, 7 runs (56 to 176 atoms): 32 to 326 s each on 16 vCPUs (AMD EPYC)."]}